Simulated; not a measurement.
{"formula": "Zr6Fe2Au", "space_group": "Immm", "property": "Mössbauer parameters", "of": {"nucleus": "197Au"}, "method": {"name": "r²SCAN", "program": "dft", "known_error": "Those of linear gold(I) were 11 to 38% too small, and those of square-planar gold(III) up to 1.9 mm/s off, most of all where the measured one is near zero. These runs use the DFT code's usual PAW data, as the ground state did."}, "notes": ["The hyperfine field rests on the calculated magnetic order, leaves out its orbital and dipolar parts, which can be as large, and isn't given as a value. It has hardly been tested at this nucleus, and may be several times off.", "Spin–orbit coupling is left out, which can move the gradients at and beside Au. In our tests it moved some heavy elements' by next to nothing, and Bi's in Bi₂Se₃ by over half.", "The gradients are those of the magnetic state, whose order, uneven filling of the orbitals or slight distortion can give a site a gradient or an asymmetry that the structure's symmetry forbids.", "The line was fitted to shifts from −1.47 to +2.45 mm/s, so one outside that range may be further off.", "The remaining notes are on the crystal's structure and ground state.", "r²SCAN puts the magnetic metals Cr, Fe and Co too low in energy beside many of their compounds, so one that has been made can seem unstable, most of all where that element is among its competing phases.", "r²SCAN can give a metal moments that are too large, or that the real one lacks, and can choose the wrong order."], "caution": "The crystal's structure or ground state is in some doubt; see the notes after the results.", "values": {"sites": {"Au1": {"isomer_shift_mm_per_s": null, "quadrupole_splitting_mm_per_s": -0.58, "Vzz_1e21_V_per_m2": -5.23, "asymmetry": 0.53, "Vzz_axis": "along b", "contact_hyperfine_field_T": null}, "Au2": {"isomer_shift_mm_per_s": null, "quadrupole_splitting_mm_per_s": -2.3, "Vzz_1e21_V_per_m2": -21.5, "asymmetry": 0.25, "Vzz_axis": "along b (towards a neighbouring Fe)", "contact_hyperfine_field_T": null}}}, "structure": {"cell": {"a": 8.438, "b": 8.669, "c": 9.777}, "sites": [["Zr", "8l", 0, 0.3005, 0.2358], ["Zr", "8m", 0.1928, 0, 0.1706], ["Zr", "8n", 0.2948, 0.3097, 0], ["Fe", "4g", 0, 0.1659, 0], ["Fe", "4i", 0, 0, 0.3763], ["Au", "2b", 0, 0.5, 0.5], ["Au", "2d", 0.5, 0, 0.5]], "relaxed_in": "r²SCAN", "starting_structure": "a calculated one from the Alexandria database"}, "ground_state": {"method": "r²SCAN", "program": "dft", "energy_above_hull_meV_per_atom": 122, "magnetic_order": "antiferromagnetic"}, "notes_on_the_results": {"notes": ["The parameters are for atoms at rest. Velocities are for the γ ray of 77.3 keV. The splitting has the sign of eQVzz, for the ground level's tabulated quadrupole moment Q of +547 mb (Stone, IAEA, INDC(NDS)-0833, 2021). A site's number counts its element's sites in the structure's order.", "At Au1 the isomer shift comes out as +4.51 mm/s.", "At Au1 the calculation gives a contact hyperfine field of zero.", "At Au2 the isomer shift comes out as +5.83 mm/s.", "At Au2 the calculation gives a contact hyperfine field of size 30.4 T.", "By Löwdin's projections in the DFT code, Au1's d orbitals hold 9.47 electrons, and dxy + dx²−y² − (dxz + dyz)/2 − dz² is 0.00, with z along the axis of Vzz; Au2's d orbitals hold 9.51 electrons, and dxy + dx²−y² − (dxz + dyz)/2 − dz² is +0.04, with z along the axis of Vzz. These counts move charge from anions to cations, so they compare only between sites with like neighbours, and to about 0.03 electron. A positive imbalance makes Vzz more positive, but uneven p orbitals, which aren't counted, often outweigh it.", "The isomer shift is against a source in Pt, from the density at the nucleus by a straight line that is fitted to the measured shifts of 12 sites. It misses those by nearly a fifth of their range, so the shift isn't given as a value.", "The remaining notes are on the crystal's structure and ground state.", "In its magnetic order, a distortion shifts atoms by up to 0.02 Å, which is averaged out in the structure that is given."]}, "run_times": {"this_property": ["r²SCAN single point with electric field gradients (36 atoms, 147 k-points, spin-polarised): 11 min on 16 vCPUs (Intel Xeon).", "r²SCAN single point with electric field gradients on a coarser k-mesh as a check (36 atoms, 96 k-points, spin-polarised): 7.9 min on 16 vCPUs (Intel Xeon).", "r²SCAN single point (36 atoms, 128 k-points, spin-polarised): 11 min on 16 vCPUs (Intel Xeon).", "Together these used 8.2 vCPU-hours."]}}